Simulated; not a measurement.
{"formula": "CoNiSb", "space_group": "P4/nmm", "property": "electric field gradients and quadrupole couplings", "method": {"name": "r²SCAN", "program": "our DFT code", "known_error": "In our tests on 74 crystals, none a known magnet or with a U, 83 quadrupole couplings lay typically 10% from the measured ones, but small ones can be far off, and in four salts with nearly degenerate d orbitals Fe's Mössbauer splittings were mostly 1.6 to 3 times too large."}, "notes": ["The gradients are for atoms at rest. Vzz is the tensor's principal value of largest size. A coupling is the size of eQVzz/h, for the isotope's tabulated quadrupole moment Q (Stone, IAEA, INDC(NDS)-0833, 2021).", "Spin–orbit coupling is left out, which can move the gradients at and beside Sb. In our tests it moved some heavy elements' by next to nothing, and Bi's in Bi₂Se₃ by over half.", "The gradient at Ni is less sure than the known error says. In our repeats of gradients over 0.3 × 10²¹ V/m² that passed our other checks, our DFT code's and VASP's sizes differed by over a quarter at 17 of 48 sites of Ni and 12 of 44 of Ir, against 4% of all others.", "The gradients are those of the magnetic state, whose order, uneven filling of the orbitals or slight distortion can give a site a gradient or an asymmetry that the structure's symmetry forbids. Where it makes a site's atoms differ, the largest is given. An NQR line leaves out the hyperfine field of that order, which would split it.", "The remaining notes are on the crystal's structure and ground state.", "r²SCAN puts the magnetic metals Cr, Fe and Co too low in energy beside many of their compounds, so one that has been made can seem unstable, most of all where that element is among its competing phases.", "A non-collinear magnetic order, of which none was calculated, may be lower.", "r²SCAN can give a metal moments that are too large, or that the real one lacks, and can choose the wrong order."], "caution": "Some of these results are doubtful; see the notes after them.", "structure": {"origin_choice": 2, "cell": {"a": 3.968, "c": 5.825}, "sites": [["Ni", "2a", 0.75, 0.25, 0], ["Co", "2c", 0.25, 0.25, 0.2574], ["Sb", "2c", 0.25, 0.25, 0.7099]], "relaxed_in": "r²SCAN", "starting_structure": "a guess, made by putting other elements into a known structure and scaling its cell"}, "values": {"sites": {"Ni": {"Vzz_1e21_V_per_m2": 2.82, "asymmetry": 0.09, "isotope": "61Ni", "quadrupole_coupling_size_MHz": 11.0, "highest_NQR_line_MHz": 5.53}, "Co": {"Vzz_1e21_V_per_m2": -1.26, "asymmetry": 0.05, "isotope": "59Co", "quadrupole_coupling_size_MHz": 12.8, "highest_NQR_line_MHz": 2.74}, "Sb": {"Vzz_1e21_V_per_m2": -7.97, "asymmetry": 0.42, "Vzz_axis": "along c (towards a neighbouring Co)", "isotope": "121Sb", "quadrupole_coupling_size_MHz": 105, "highest_NQR_line_MHz": 30.4}}}, "ground_state": {"method": "r²SCAN", "program": "our DFT code", "energy_above_hull_meV_per_atom": 220, "magnetic_order": "antiferromagnetic"}, "notes_on_the_results": {"notes": ["By Löwdin's projections, Sb's p orbital along the axis of Vzz holds 1.29 electrons, and the two across it 1.23 each on average. These counts move charge from anions to cations, so they compare only between sites with like neighbours, and to about 0.03 electron. In our tests an imbalance of under 0.2 electron followed the gradient poorly.", "At Ni and Co, a coarser mesh of k-points may change the gradient by up to a quarter, or by 0.04 × 10²¹ V/m² where it is small.", "The remaining notes are on the crystal's structure and ground state.", "The crystal's relaxation moved far from the starting structure.", "Another structure of this formula, one built by analogy with a form of MnCoSb, in space group Fm-3m, lies 30 meV per atom below the crystal.", "In its magnetic order, a distortion strains the crystal by up to 1.3%, which is averaged out in the structure that is given."]}, "run_times": {"this_property": ["Our DFT code, r²SCAN single point with electric field gradients, 2 runs (12 atoms, spin-polarised): 56 s (600 k-points) and 95 s (1,024 k-points) on 16 vCPUs (AMD EPYC).", "Our DFT code, r²SCAN single point (12 atoms, 512 k-points, spin-polarised): 83 s on 16 vCPUs (AMD EPYC).", "Together these used 62 vCPU-minutes."]}}